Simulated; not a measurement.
{"formula": "LaMg3Rh", "space_group": "P2_1/m", "property": "surface energy and work function", "of": {"face": "(1 0 -1)", "termination": "La, with 2 Mg at 0.18 Å beneath it as cut"}, "method": {"name": "r²SCAN on a slab", "program": "dft", "known_error": "In our r²SCAN tests, work functions were 0.2 eV too low on average and up to 0.7 (37 faces of 16 crystals), and five elements' mean surface energies within 21% of measurement; compounds' are untested."}, "notes": ["The surface stress is rough: in our test on one face of a metal, it went from 0.8 to 1.9 N/m with the mesh and the thickness.", "The cut breaks 12.8 Mg–Mg (3.06 to 3.30 Å), 8.6 La–Mg (3.57 Å), 4.3 La–La (3.60 Å) and 4.3 La–Rh (2.69 Å) bonds per nm², for the two new faces together.", "The slab is bare and stoichiometric. A learned potential (PET-OMat) chose its cut and starting positions, from which r²SCAN relaxed it. A reconstruction may have been missed, and no other thickness was tried."], "values": {"surface_energy_J_per_m2": 0.8, "work_function_eV": 3.11, "tensile_surface_stress_averaged_over_directions_N_per_m": 1.0, "outer_atoms_move_out_from_slab_middle_A": {"La": -0.11}}, "structure": {"cell": {"a": 5.503, "b": 6.034, "c": 7.374, "beta": 107.66}, "sites": [["La", "2e", 0.0893, 0.25, 0.4037], ["Mg", "2e", 0.0336, 0.25, 0.8868], ["Mg", "4f", 0.4801, 0.5036, 0.2028], ["Rh", "2e", 0.6733, 0.25, 0.5218]], "relaxed_in": "r²SCAN", "starting_structure": "a calculated one from the Alexandria database", "slab": {"atoms": 30, "thickness_A": 15.0, "surface_cell": {"a": 6.03, "b": 7.75, "gamma": 90.0}}}, "ground_state": {"method": "r²SCAN", "program": "dft", "energy_above_hull_meV_per_atom": 24, "magnetic_order": "none"}, "run_times": {"this_property": ["The learned potential PET-OMat, first guess at the structure, which DFT may not use (10 atoms): 13 s on 4 vCPUs (Intel Xeon).", "The learned potential PET-OMat, screening and relaxations of candidate slabs, 3 runs (at most 112 atoms): from 41 s (1 face) to 5.2 min (13 faces) on 16 vCPUs, summing to 6.9 min.", "r²SCAN relaxation in a fixed cell (20 atoms, 42 k-points, cell with vacuum, 5 steps): 2.8 min on 4 vCPUs (AMD EPYC 7R43).", "r²SCAN relaxation in a fixed cell, 3 runs (cell with vacuum): from 55 s (30 atoms, 35 k-points, 6 steps) to 4.1 min (60 atoms, 20 k-points, 7 steps) on 16 vCPUs, summing to 6.2 min.", "r²SCAN single point, 7 runs: from 17 s (20 atoms, 90 k-points, cell with vacuum) to 2.3 min (30 atoms, 80 k-points, cell with vacuum) on 16 vCPUs, summing to 5.8 min.", "r²SCAN single point (10 atoms, 900 k-points): 1.8 min on 4 vCPUs (Intel Xeon Platinum 8124M).", "Together these used 5.3 vCPU-hours.", "These runs were for 4 cuts of its faces together."]}}